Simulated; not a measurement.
{"series": "decomposition of an adsorbed fragment, as a guest atom changes (reaction: SiH₃* → SiH₂* + H*; crystal: Si; face: (001)-2×1; cover of the other sites: none; other atom's group: H; at the two atoms of one dimer (Si–SiH₃ and Si–H))", "what_changes": "a guest atom", "about": "These values are gathered from the members' own records, and the series may have further members that aren't given here. A pair of members is compared in the methods that have both. The methods disagree on it if two put it in opposite orders, each by more than any stated margin, and it's otherwise too close to tell if one is within that margin. Signs are counted likewise. A percentage is null where the mean size is within the margin. Agreement between methods doesn't show that they're right.", "quantities": [{"quantity": "the barrier from the lowest earlier minimum on the surface to the saddle, in eV", "methods_and_checks": ["Plane-wave PAW DFT on slabs in the DFT code, with no zero-point terms. A learned potential proposed the structures, r²SCAN+rVV10 converged them, and any other method is a single point on those. This sort of step missed our check against measurements. Against a barrier that we estimated from the measured lifetime of SiH₃ on Si(001) and an assumed prefactor, with zero-point terms added and the lowest of our mechanisms, r²SCAN+rVV10 was 0.34 eV too low (36% of its size). On the same structures the error was 0.34 eV (37%) in HSE06-D3(BJ), 0.53 eV (56%) in rev-vdW-DF2, 0.40 eV (43%) in RPBE. RPBE has no dispersion term, so can put a state that dispersion binds, as it does a large adsorbed molecule, far too high. The methods' agreement is therefore also counted without it."], "members": [{"member": "none", "note": "Its own record lists a doubt. In one of its states a bare dimer is flat, and the methods disagree on what that costs.", "r²SCAN+rVV10": 0.84, "HSE06-D3(BJ)": 0.94, "rev-vdW-DF2": 0.98, "RPBE": 1.14}, {"member": "with one C atom in the nearest like top site that isn't bonded to the site", "note": "Its own record lists a doubt. In one of its states a bare dimer is flat, and the methods disagree on what that costs.", "r²SCAN+rVV10": 0.9, "HSE06-D3(BJ)": 1.02, "rev-vdW-DF2": 1.04, "RPBE": 1.15}, {"member": "with one C atom just under the site", "note": "Its value was withheld."}, {"member": "with one Ge atom in the nearest like top site that isn't bonded to the site", "note": "Its own record lists a doubt.", "r²SCAN+rVV10": 0.88, "HSE06-D3(BJ)": 1.01, "rev-vdW-DF2": 1.03, "RPBE": 1.13}, {"member": "with one Ge atom just under the site", "note": "Its own record lists a doubt. In one of its states a bare dimer is flat, and the methods disagree on what that costs.", "r²SCAN+rVV10": 0.9, "HSE06-D3(BJ)": 1.03, "rev-vdW-DF2": 1.05, "RPBE": 1.15}, {"member": "with one P atom in the nearest like top site that isn't bonded to the site", "note": "Its own record lists a doubt. In one of its states a bare dimer is flat, and the methods disagree on what that costs. The program warned of one of its states in rev-vdW-DF2.", "r²SCAN+rVV10": 0.92, "HSE06-D3(BJ)": 1.07, "rev-vdW-DF2": 1.2, "RPBE": 1.34}, {"member": "with one P atom just under the site", "note": "Its own record lists a doubt. In one of its states a bare dimer is flat, and the methods disagree on what that costs.", "r²SCAN+rVV10": 0.86, "HSE06-D3(BJ)": 0.99, "rev-vdW-DF2": 1.01, "RPBE": 1.08}], "agreement": {"margin": 0.03, "all methods but RPBE": {"on_each_member's_sign": {"agree": 6, "disagree": 0}, "on_each_pair's_order": {"agree": 7, "disagree": 0, "too_close_to_tell": 8}}, "all methods": {"on_each_member's_sign": {"agree": 6, "disagree": 0}, "on_each_pair's_order": {"agree": 4, "disagree": 1, "too_close_to_tell": 10}}, "HSE06-D3(BJ) against r²SCAN+rVV10": {"on_each_member's_sign": {"agree": 6, "disagree": 0}, "on_each_pair's_order": {"agree": 7, "disagree": 0, "too_close_to_tell": 8}, "mean_difference": 0.127, "mean_absolute_difference_as_percent_of_the_mean_size": 14.3, "mean_absolute_difference_in_changes_between_members_as_percent_of_their_mean_size": 51.9}, "rev-vdW-DF2 against r²SCAN+rVV10": {"on_each_member's_sign": {"agree": 6, "disagree": 0}, "on_each_pair's_order": {"agree": 7, "disagree": 0, "too_close_to_tell": 8}, "mean_difference": 0.168, "mean_absolute_difference_as_percent_of_the_mean_size": 19.1, "mean_absolute_difference_in_changes_between_members_as_percent_of_their_mean_size": 135.2}, "RPBE against r²SCAN+rVV10": {"on_each_member's_sign": {"agree": 6, "disagree": 0}, "on_each_pair's_order": {"agree": 5, "disagree": 0, "too_close_to_tell": 10}, "mean_difference": 0.282, "mean_absolute_difference_as_percent_of_the_mean_size": 31.9, "mean_absolute_difference_in_changes_between_members_as_percent_of_their_mean_size": 213.0}}}, {"quantity": "the largest rise on the whole way from the reactants to the products, any desorption included, in eV", "methods_and_checks": ["Plane-wave PAW DFT on slabs in the DFT code, with no zero-point terms. A learned potential proposed the structures, r²SCAN+rVV10 converged them, and any other method is a single point on those. This sort of step missed our check against measurements. Against a barrier that we estimated from the measured lifetime of SiH₃ on Si(001) and an assumed prefactor, with zero-point terms added and the lowest of our mechanisms, r²SCAN+rVV10 was 0.34 eV too low (36% of its size). On the same structures the error was 0.34 eV (37%) in HSE06-D3(BJ), 0.53 eV (56%) in rev-vdW-DF2, 0.40 eV (43%) in RPBE. RPBE has no dispersion term, so can put a state that dispersion binds, as it does a large adsorbed molecule, far too high. The methods' agreement is therefore also counted without it."], "members": [{"member": "none", "note": "Its own record lists a doubt. In one of its states a bare dimer is flat, and the methods disagree on what that costs.", "r²SCAN+rVV10": 0.84, "HSE06-D3(BJ)": 0.94, "rev-vdW-DF2": 0.98, "RPBE": 1.14}, {"member": "with one C atom in the nearest like top site that isn't bonded to the site", "note": "Its own record lists a doubt. In one of its states a bare dimer is flat, and the methods disagree on what that costs.", "r²SCAN+rVV10": 0.9, "HSE06-D3(BJ)": 1.02, "rev-vdW-DF2": 1.04, "RPBE": 1.15}, {"member": "with one C atom just under the site", "note": "Its value was withheld."}, {"member": "with one Ge atom in the nearest like top site that isn't bonded to the site", "note": "Its own record lists a doubt.", "r²SCAN+rVV10": 0.88, "HSE06-D3(BJ)": 1.01, "rev-vdW-DF2": 1.03, "RPBE": 1.13}, {"member": "with one Ge atom just under the site", "note": "Its own record lists a doubt. In one of its states a bare dimer is flat, and the methods disagree on what that costs.", "r²SCAN+rVV10": 0.9, "HSE06-D3(BJ)": 1.03, "rev-vdW-DF2": 1.05, "RPBE": 1.15}, {"member": "with one P atom in the nearest like top site that isn't bonded to the site", "note": "Its own record lists a doubt. In one of its states a bare dimer is flat, and the methods disagree on what that costs. The program warned of one of its states in rev-vdW-DF2.", "r²SCAN+rVV10": 0.92, "HSE06-D3(BJ)": 1.07, "rev-vdW-DF2": 1.2, "RPBE": 1.34}, {"member": "with one P atom just under the site", "note": "Its own record lists a doubt. In one of its states a bare dimer is flat, and the methods disagree on what that costs.", "r²SCAN+rVV10": 0.86, "HSE06-D3(BJ)": 0.99, "rev-vdW-DF2": 1.01, "RPBE": 1.08}], "agreement": {"margin": 0.03, "all methods but RPBE": {"on_each_member's_sign": {"agree": 6, "disagree": 0}, "on_each_pair's_order": {"agree": 7, "disagree": 0, "too_close_to_tell": 8}}, "all methods": {"on_each_member's_sign": {"agree": 6, "disagree": 0}, "on_each_pair's_order": {"agree": 4, "disagree": 1, "too_close_to_tell": 10}}, "HSE06-D3(BJ) against r²SCAN+rVV10": {"on_each_member's_sign": {"agree": 6, "disagree": 0}, "on_each_pair's_order": {"agree": 7, "disagree": 0, "too_close_to_tell": 8}, "mean_difference": 0.127, "mean_absolute_difference_as_percent_of_the_mean_size": 14.3, "mean_absolute_difference_in_changes_between_members_as_percent_of_their_mean_size": 51.9}, "rev-vdW-DF2 against r²SCAN+rVV10": {"on_each_member's_sign": {"agree": 6, "disagree": 0}, "on_each_pair's_order": {"agree": 7, "disagree": 0, "too_close_to_tell": 8}, "mean_difference": 0.168, "mean_absolute_difference_as_percent_of_the_mean_size": 19.1, "mean_absolute_difference_in_changes_between_members_as_percent_of_their_mean_size": 135.2}, "RPBE against r²SCAN+rVV10": {"on_each_member's_sign": {"agree": 6, "disagree": 0}, "on_each_pair's_order": {"agree": 5, "disagree": 0, "too_close_to_tell": 10}, "mean_difference": 0.282, "mean_absolute_difference_as_percent_of_the_mean_size": 31.9, "mean_absolute_difference_in_changes_between_members_as_percent_of_their_mean_size": 213.0}}}, {"quantity": "the reaction energy, in eV", "methods_and_checks": ["Plane-wave PAW DFT on slabs in the DFT code, with no zero-point terms. A learned potential proposed the structures, r²SCAN+rVV10 converged them, and any other method is a single point on those. This sort of step missed our check against measurements. Against a barrier that we estimated from the measured lifetime of SiH₃ on Si(001) and an assumed prefactor, with zero-point terms added and the lowest of our mechanisms, r²SCAN+rVV10 was 0.34 eV too low (36% of its size). On the same structures the error was 0.34 eV (37%) in HSE06-D3(BJ), 0.53 eV (56%) in rev-vdW-DF2, 0.40 eV (43%) in RPBE. RPBE has no dispersion term, so can put a state that dispersion binds, as it does a large adsorbed molecule, far too high. The methods' agreement is therefore also counted without it."], "members": [{"member": "none", "note": "Its own record lists a doubt. In one of its states a bare dimer is flat, and the methods disagree on what that costs.", "r²SCAN+rVV10": -0.9, "HSE06-D3(BJ)": -0.84, "rev-vdW-DF2": -0.76, "RPBE": -0.67}, {"member": "with one C atom in the nearest like top site that isn't bonded to the site", "note": "Its own record lists a doubt. In one of its states a bare dimer is flat, and the methods disagree on what that costs.", "r²SCAN+rVV10": -0.84, "HSE06-D3(BJ)": -0.76, "rev-vdW-DF2": -0.7, "RPBE": -0.61}, {"member": "with one C atom just under the site", "note": "Its own record lists a doubt.", "r²SCAN+rVV10": -1.46, "HSE06-D3(BJ)": -1.45, "rev-vdW-DF2": -1.27, "RPBE": -1.21}, {"member": "with one Ge atom in the nearest like top site that isn't bonded to the site", "note": "Its own record lists a doubt.", "r²SCAN+rVV10": -0.91, "HSE06-D3(BJ)": -0.84, "rev-vdW-DF2": -0.77, "RPBE": -0.71}, {"member": "with one Ge atom just under the site", "note": "Its own record lists a doubt. In one of its states a bare dimer is flat, and the methods disagree on what that costs.", "r²SCAN+rVV10": -0.96, "HSE06-D3(BJ)": -0.89, "rev-vdW-DF2": -0.83, "RPBE": -0.76}, {"member": "with one P atom in the nearest like top site that isn't bonded to the site", "note": "Its own record lists a doubt. In one of its states a bare dimer is flat, and the methods disagree on what that costs.", "r²SCAN+rVV10": -0.9, "HSE06-D3(BJ)": -0.83, "rev-vdW-DF2": -0.74, "RPBE": -0.67}, {"member": "with one P atom just under the site", "note": "Its own record lists a doubt. In one of its states a bare dimer is flat, and the methods disagree on what that costs.", "r²SCAN+rVV10": -1.14, "HSE06-D3(BJ)": -1.06, "rev-vdW-DF2": -0.98, "RPBE": -0.95}], "agreement": {"margin": 0.03, "all methods but RPBE": {"on_each_member's_sign": {"agree": 7, "disagree": 0}, "on_each_pair's_order": {"agree": 18, "disagree": 0, "too_close_to_tell": 3}}, "all methods": {"on_each_member's_sign": {"agree": 7, "disagree": 0}, "on_each_pair's_order": {"agree": 18, "disagree": 0, "too_close_to_tell": 3}}, "HSE06-D3(BJ) against r²SCAN+rVV10": {"on_each_member's_sign": {"agree": 7, "disagree": 0}, "on_each_pair's_order": {"agree": 18, "disagree": 0, "too_close_to_tell": 3}, "mean_difference": 0.0629, "mean_absolute_difference_as_percent_of_the_mean_size": 6.2, "mean_absolute_difference_in_changes_between_members_as_percent_of_their_mean_size": 10.4}, "rev-vdW-DF2 against r²SCAN+rVV10": {"on_each_member's_sign": {"agree": 7, "disagree": 0}, "on_each_pair's_order": {"agree": 18, "disagree": 0, "too_close_to_tell": 3}, "mean_difference": 0.151, "mean_absolute_difference_as_percent_of_the_mean_size": 14.9, "mean_absolute_difference_in_changes_between_members_as_percent_of_their_mean_size": 10.0}, "RPBE against r²SCAN+rVV10": {"on_each_member's_sign": {"agree": 7, "disagree": 0}, "on_each_pair's_order": {"agree": 18, "disagree": 0, "too_close_to_tell": 3}, "mean_difference": 0.219, "mean_absolute_difference_as_percent_of_the_mean_size": 21.5, "mean_absolute_difference_in_changes_between_members_as_percent_of_their_mean_size": 11.3}}}]}